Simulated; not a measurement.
{"material": "amorphous SiO₂/largely crystalline HfO₂ with an oxide layer of 75% Ta and 25% Gd", "family": "dipole layers between amorphous silica and largely crystalline hafnia", "design": {"dopant": "Gd", "codopant": "Ta", "share": 75}, "added_cations_1e14_per_cm2": {"Gd": 1.81, "Ta": 5.44}, "method": "Learned potentials made this structure. NEP89 quenched the two films, and PET-MAD relaxed them, and then, with every mass set to 25 u, melted the middle of the stack at 5000 K, held it at 3200 K for 4.5 ps, cooled it to 1400 K in 9 ps and then to 100 K, and relaxed it. r²SCAN in VASP at 420 eV (PAW, Γ point, dipole correction) then relaxed it for up to 12 steps, towards 0.12 eV/Å. Atoms tagged 0 stayed where the potentials put them, and those tagged 2 moved as one body. A threshold shift is the vacuum step of a blank, which is the same stack with a layer of HfO₂, less this stack's. The learned potential is poor for open 4f shells, so it melted Y in place of Gd, and only the DFT relaxation tells the two apart. There Gd is trivalent, with its 4f electrons held in the core, so their levels are left out of the gap. Our DFT code has no PAW file of Eu, Gd or Yb with 4f in the core, so VASP calculated these cells. The undoped ones are our DFT code's.", "check_against_measurements": "This method missed its check: for six elements, differences between mean shifts were 0.32 V off, where 0.25 was allowed and predicting no change gives 0.44. That supports a large change's direction, and not its size. The other quantities are unchecked. Measured with Gd alone, in other stacks: about −0.35 V from a cap of unknown dose, though +0.11 V without the gate's silicon overlayer (Caraveo-Frescas et al., Applied Physics Letters, 2012).", "limits": "There is no silicon channel, gate metal or fixed charge, and the layer was put at the interface by hand. The potentials have no explicit long-range electrostatics. PET-MAD's energies favour large dipoles more than r²SCAN's do, so it probably exaggerates differences between layers. The slab's free faces can set its gap. The melt's height is fixed by an assumed volume for each oxide, which the added thickness mostly repeats.", "note": "This is one small glass. Its step scatters from glass to glass by 0.6 to 1.2 V, depending on the layer, so only the mean of many is a prediction. A state's shares are of its weight inside VASP's PAW spheres, and another division would give other shares.", "zero_of_the_shifts": "The blank only adds HfO₂ to HfO₂, which should shift nothing, yet its vacuum step lies 0.26 ± 0.05 V from that of the stack with no layer, for an unknown cause. So the zero of these shifts is unsure by about that much, and those from the blank were mostly more negative than the measured ones. This layer's mean shift is negative from the blank and positive from the stack with no layer, so the calculation doesn't show which way it moves a threshold.", "threshold_shift_of_all_cells_V": {"mean": -0.2, "standard_error": 0.069, "cells": 125, "mean_from_the_stack_with_no_layer": 0.067}, "r2SCAN": {"vacuum_step_hafnia_less_silica_eV": -1.682, "slab_gap_eV": 3.869, "highest_filled_state_shares": {"Si": 0.0, "O": 0.94, "Hf": 0.06, "Ta": 0.0, "Gd": 0.0}, "lowest_empty_state_shares": {"Si": 0.0, "O": 0.11, "Hf": 0.03, "Ta": 0.86, "Gd": 0.0}, "threshold_shift_V": -0.251, "largest_force_left_eV_per_angstrom": 0.238, "dopants": {"Gd": {"effective_coordination_number": 6.18, "oxygen_bond_angstrom": 2.334, "share_of_its_oxygens_on_Si": 0.29, "share_of_its_oxygens_on_Hf": 0.57}, "Ta": {"effective_coordination_number": 4.78, "oxygen_bond_angstrom": 1.927, "share_of_its_oxygens_on_Si": 0.32, "share_of_its_oxygens_on_Hf": 0.32}}, "Si_O_Si_bridges": 43, "oxygens_on_one_Si": 10, "O_O_bonds": 0}, "structure_from_the_learned_potentials": {"cell_angstrom": [10.5, 10.5, 30.0], "elements": "Si O O O O Si Si O O O Si O Si O O Si Si O Si Si O O O O O O O Si O O Si O O O O O O O Si O Si Si O O Si O Si O O O O Si O O O O Si O O O Si O O Si O O Si O O Si Si Si O Hf Hf O O O O O O O O Hf O Hf O O O O O Hf O Hf O Hf O O O O O Hf Hf O O Hf Hf O O O O O Hf Hf O O O O Hf Hf O O O O Hf Hf O O O O Hf Hf O O Hf Hf O Hf Hf O O O Hf O O O O O Ta O O O O O O O O O O Gd Ta O O Ta Ta O Ta O Gd Ta", "tags": "00000101101101110010101010110010110000110110010101101101111000011010010022122212111111222121212112212111221211122211112212211211122222211221221111111111111111111111111111", "positions_angstrom": [[2.89, 8.423, 5.962], [7.888, 6.806, 6.311], [8.286, 2.009, 7.289], [9.665, 8.575, 5.814], [4.387, 8.602, 5.387], [8.97, 1.481, 12.688], [6.776, 9.222, 8.844], [4.105, 3.311, 10.074], [0.331, 5.065, 13.164], [8.072, 8.752, 7.98], [10.32, 5.69, 14.575], [10.363, 6.094, 10.748], [1.938, 3.24, 7.029], [7.302, 10.396, 9.811], [5.269, 6.136, 10.931], [9.232, 5.2, 10.008], [1.843, 8.073, 8.504], [3.144, 2.26, 6.55], [7.623, 6.684, 15.574], [1.388, 6.0, 6.504], [6.071, 1.85, 10.771], [4.971, 0.527, 5.797], [8.613, 10.211, 16.542], [1.742, 9.541, 5.605], [9.885, 3.733, 9.84], [8.966, 5.626, 8.499], [7.898, 5.373, 10.904], [6.6, 5.791, 11.777], [0.643, 9.047, 7.962], [0.4, 2.81, 6.725], [10.442, 2.241, 10.113], [2.182, 4.626, 6.266], [3.962, 8.111, 11.933], [6.483, 4.652, 12.901], [7.006, 9.18, 5.552], [5.868, 2.868, 6.242], [1.496, 6.551, 8.036], [10.315, 5.756, 6.207], [2.384, 8.347, 11.625], [6.074, 8.124, 9.774], [8.16, 8.385, 6.386], [6.661, 0.377, 11.229], [7.678, 0.508, 12.507], [10.125, 0.452, 6.335], [8.85, 5.644, 6.875], [1.48, 2.281, 10.705], [0.329, 9.528, 6.424], [2.148, 8.262, 10.04], [4.987, 1.571, 8.301], [9.358, 1.729, 11.158], [1.66, 7.088, 12.323], [9.874, 1.693, 7.306], [5.549, 2.625, 14.602], [5.671, 9.714, 11.789], [2.157, 7.042, 5.527], [6.575, 7.377, 12.432], [5.445, 7.842, 11.228], [2.115, 4.753, 11.085], [8.724, 6.079, 14.47], [5.635, 9.435, 7.717], [4.702, 1.822, 6.708], [6.578, 3.609, 8.603], [3.113, 8.473, 7.579], [1.014, 5.702, 11.814], [8.392, 2.746, 13.544], [1.97, 3.516, 8.614], [2.488, 3.476, 10.148], [10.328, 1.296, 8.791], [8.047, 4.34, 6.411], [5.471, 2.628, 9.457], [7.188, 3.207, 7.133], [5.518, 9.542, 6.104], [3.524, 2.033, 22.785], [0.024, 0.562, 24.178], [10.422, 10.398, 17.219], [7.02, 2.032, 22.79], [5.269, 4.52, 24.555], [5.275, 6.961, 24.606], [5.306, 3.242, 21.004], [5.276, 9.769, 24.551], [2.809, 1.689, 13.946], [8.44, 6.762, 16.961], [8.702, 8.608, 20.907], [3.675, 9.81, 20.473], [0.726, 0.605, 19.051], [0.088, 4.598, 20.331], [0.021, 4.56, 22.598], [0.018, 7.283, 22.793], [0.029, 9.811, 22.594], [8.681, 0.652, 20.391], [1.776, 9.766, 24.549], [5.483, 7.282, 19.378], [3.521, 4.561, 22.6], [3.438, 4.444, 20.546], [0.022, 2.035, 22.792], [7.064, 4.366, 20.337], [3.358, 0.796, 19.206], [3.522, 7.281, 22.795], [8.77, 4.52, 24.554], [5.394, 6.695, 17.466], [7.026, 7.279, 22.787], [1.915, 2.209, 18.565], [8.722, 7.184, 18.909], [2.08, 5.767, 20.216], [1.776, 1.708, 24.602], [3.525, 0.562, 24.176], [5.21, 1.968, 19.316], [8.768, 6.964, 24.613], [5.471, 10.299, 15.599], [5.396, 8.593, 20.967], [8.853, 3.636, 20.989], [3.528, 9.806, 22.595], [7.022, 5.813, 24.182], [8.77, 3.15, 23.08], [6.679, 3.196, 18.849], [1.555, 8.765, 17.038], [10.108, 1.973, 17.214], [10.321, 6.533, 19.865], [7.021, 0.564, 24.181], [8.772, 8.4, 23.078], [5.365, 0.599, 20.82], [1.77, 4.516, 24.554], [8.776, 9.772, 24.546], [7.066, 8.585, 18.73], [6.788, 9.74, 16.9], [1.771, 8.397, 23.078], [1.737, 8.977, 20.807], [8.915, 4.747, 18.699], [0.84, 0.131, 15.49], [5.27, 1.713, 24.608], [5.271, 3.152, 23.08], [5.275, 8.398, 23.079], [1.766, 6.958, 24.608], [7.023, 9.809, 22.597], [0.017, 5.812, 24.183], [7.07, 10.032, 20.389], [0.736, 3.876, 18.515], [1.773, 3.15, 23.078], [3.519, 5.811, 24.185], [1.678, 3.214, 20.889], [8.77, 1.712, 24.607], [7.023, 4.557, 22.599], [10.244, 9.958, 20.479], [3.612, 3.276, 18.947], [10.346, 0.925, 13.306], [0.7, 7.035, 14.895], [4.999, 5.591, 20.168], [7.299, 6.348, 19.993], [7.026, 3.707, 14.461], [3.738, 8.34, 19.083], [10.053, 8.858, 18.685], [4.701, 3.892, 16.69], [6.922, 8.122, 15.356], [1.812, 9.746, 12.184], [0.016, 4.679, 15.831], [2.561, 2.207, 16.67], [4.069, 7.179, 14.951], [6.413, 5.54, 15.352], [8.015, 3.584, 16.116], [5.231, 8.915, 14.022], [4.446, 5.704, 16.236], [2.734, 6.398, 16.962], [2.786, 9.276, 14.495], [9.572, 3.747, 17.21], [3.677, 2.881, 15.313], [6.327, 0.448, 18.472], [2.249, 7.796, 15.618], [3.205, 4.546, 14.792], [1.678, 7.514, 18.996], [1.583, 0.293, 13.821]]}, "structure_after_r2SCAN": {"cell_angstrom": [10.5, 10.5, 30.0], "elements": "Si O O O O Si Si O O O Si O Si O O Si Si O Si Si O O O O O O O Si O O Si O O O O O O O Si O Si Si O O Si O Si O O O O Si O O O O Si O O O Si O O Si O O Si O O Si Si Si O Hf Hf O O O O O O O O Hf O Hf O O O O O Hf O Hf O Hf O O O O O Hf Hf O O Hf Hf O O O O O Hf Hf O O O O Hf Hf O O O O Hf Hf O O O O Hf Hf O O Hf Hf O Hf Hf O O O Hf O O O O O Ta O O O O O O O O O O Gd Ta O O Ta Ta O Ta O Gd Ta", "tags": "00000101101101110010101010110010110000110110010101101101111000011010010022122212111111222121212112212111221211122211112212211211122222211221221111111111111111111111111111", "positions_angstrom": [[2.89, 8.423, 5.962], [7.888, 6.806, 6.311], [8.286, 2.009, 7.289], [9.665, 8.575, 5.814], [4.387, 8.602, 5.387], [9.108, 1.396, 12.702], [6.776, 9.222, 8.844], [4.15, 3.289, 10.062], [0.499, 4.945, 13.172], [8.072, 8.752, 7.98], [10.525, 5.512, 14.618], [10.437, 6.044, 10.766], [1.938, 3.24, 7.029], [7.311, 10.371, 9.829], [5.414, 5.958, 10.895], [9.312, 5.166, 9.988], [1.843, 8.073, 8.504], [3.144, 2.26, 6.55], [7.848, 6.49, 15.628], [1.388, 6.0, 6.504], [6.119, 1.829, 10.778], [4.971, 0.527, 5.797], [8.88, 9.865, 16.614], [1.742, 9.541, 5.605], [9.962, 3.709, 9.793], [8.966, 5.626, 8.499], [8.016, 5.262, 10.942], [6.718, 5.647, 11.811], [0.643, 9.047, 7.962], [0.4, 2.81, 6.725], [10.516, 2.226, 10.105], [2.182, 4.626, 6.266], [4.062, 7.978, 11.832], [6.602, 4.525, 12.95], [7.006, 9.18, 5.552], [5.868, 2.868, 6.242], [1.496, 6.551, 8.036], [10.315, 5.756, 6.207], [2.486, 8.258, 11.599], [6.104, 8.093, 9.773], [8.16, 8.385, 6.386], [6.704, 0.354, 11.267], [7.794, 0.461, 12.497], [10.125, 0.452, 6.335], [8.85, 5.644, 6.875], [1.557, 2.243, 10.688], [0.329, 9.528, 6.424], [2.163, 8.207, 10.036], [4.987, 1.571, 8.301], [9.48, 1.723, 11.192], [1.752, 7.026, 12.336], [9.874, 1.693, 7.306], [5.74, 2.378, 14.583], [5.73, 9.709, 11.865], [2.157, 7.042, 5.527], [6.649, 7.256, 12.409], [5.52, 7.635, 11.186], [2.2, 4.727, 11.064], [8.939, 5.927, 14.506], [5.635, 9.435, 7.717], [4.702, 1.822, 6.708], [6.578, 3.609, 8.603], [3.113, 8.473, 7.579], [1.101, 5.643, 11.818], [8.581, 2.669, 13.572], [1.97, 3.516, 8.614], [2.544, 3.449, 10.125], [10.328, 1.296, 8.791], [8.047, 4.34, 6.411], [5.511, 2.604, 9.463], [7.188, 3.207, 7.133], [5.518, 9.542, 6.104], [3.859, 1.736, 22.783], [0.358, 0.266, 24.176], [10.677, 10.157, 17.242], [7.354, 1.736, 22.788], [5.603, 4.223, 24.553], [5.609, 6.665, 24.604], [5.639, 2.948, 21.017], [5.61, 9.473, 24.549], [2.939, 1.538, 13.995], [8.664, 6.526, 17.017], [9.04, 8.314, 20.899], [4.014, 9.527, 20.498], [1.015, 0.364, 19.059], [0.401, 4.298, 20.309], [0.355, 4.264, 22.596], [0.353, 6.987, 22.791], [0.363, 9.515, 22.592], [9.008, 0.346, 20.412], [2.111, 9.47, 24.547], [5.81, 6.993, 19.434], [3.856, 4.265, 22.597], [3.778, 4.169, 20.558], [0.356, 1.739, 22.79], [7.394, 4.091, 20.355], [3.686, 0.523, 19.261], [3.856, 6.985, 22.793], [9.104, 4.224, 24.551], [5.622, 6.403, 17.543], [7.36, 6.983, 22.784], [2.27, 1.94, 18.671], [9.033, 6.934, 18.955], [2.384, 5.427, 20.16], [2.11, 1.412, 24.599], [3.859, 0.266, 24.174], [5.543, 1.69, 19.354], [9.102, 6.668, 24.611], [5.714, 10.119, 15.716], [5.727, 8.309, 20.995], [9.177, 3.349, 20.998], [3.862, 9.51, 22.592], [7.357, 5.517, 24.18], [9.105, 2.854, 23.078], [6.988, 2.93, 18.865], [1.905, 8.624, 17.065], [10.211, 1.672, 17.178], [10.62, 6.232, 19.886], [7.355, 0.268, 24.178], [9.106, 8.103, 23.076], [5.693, 0.309, 20.851], [2.104, 4.22, 24.552], [9.11, 9.476, 24.544], [7.349, 8.302, 18.768], [7.047, 9.478, 16.96], [2.106, 8.101, 23.075], [2.068, 8.711, 20.82], [9.201, 4.486, 18.728], [0.976, -0.202, 15.454], [5.604, 1.417, 24.606], [5.605, 2.856, 23.078], [5.609, 8.102, 23.077], [2.1, 6.662, 24.605], [7.357, 9.513, 22.595], [0.352, 5.516, 24.181], [7.392, 9.748, 20.419], [0.98, 3.513, 18.512], [2.107, 2.854, 23.076], [3.853, 5.515, 24.183], [2.02, 2.906, 20.874], [9.104, 1.416, 24.605], [7.357, 4.261, 22.596], [10.577, 9.676, 20.484], [3.965, 3.008, 18.97], [10.466, 0.796, 13.325], [0.915, 6.841, 14.976], [5.329, 5.328, 20.272], [7.616, 6.065, 20.006], [7.177, 3.542, 14.504], [4.085, 8.071, 19.125], [10.382, 8.583, 18.695], [4.95, 3.679, 16.704], [7.132, 7.919, 15.413], [1.953, 9.667, 12.159], [0.218, 4.447, 15.833], [2.812, 1.943, 16.744], [4.317, 7.032, 15.004], [6.633, 5.36, 15.392], [8.196, 3.392, 16.137], [5.447, 8.834, 14.027], [4.652, 5.501, 16.257], [2.954, 6.195, 16.962], [2.999, 9.112, 14.431], [9.786, 3.472, 17.212], [3.894, 2.66, 15.36], [6.673, 0.183, 18.54], [2.493, 7.656, 15.605], [3.424, 4.34, 14.833], [1.996, 7.245, 18.981], [1.717, 0.143, 13.811]]}, "run_times": ["melt and quench of 2 cells with the learned potential PET-MAD, 64 runs (170 atoms): 2,797 to 6,468 s each on 4 vCPUs (AMD EPYC, Intel Xeon).", "r²SCAN relaxation in VASP, 127 runs (170 atoms): 1,144 to 11,300 s each on 16 vCPUs (AMD EPYC, Intel Xeon).", "HSE06 single point in VASP, 4 runs (170 atoms): 1,618 to 2,633 s each on 16 vCPUs (AMD EPYC)."]}